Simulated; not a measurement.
{"formula": "Th3Tl5", "space_group": "Cmcm", "property": "surface energy and work function", "of": {"face": "(1 1 0)", "termination": "Tl, with Tl at 0.40 Å and 2 Th at 1.30 Å beneath it as cut"}, "method": {"name": "r²SCAN on a slab", "program": "dft", "known_error": "In our r²SCAN tests, work functions were 0.2 eV too low on average and up to 0.7 (37 faces of 16 crystals), and five elements' mean surface energies within 21% of measurement; compounds' are untested."}, "notes": ["The surface stress is rough: in our test on one face of a metal, it went from 0.8 to 1.9 N/m with the mesh and the thickness.", "The cut parts a slightly buckled plane of atoms, and a face that ends in the whole plane can have very different values.", "The cut breaks 22.9 Th–Tl (3.25 to 3.54 Å) and 2.9 Tl–Tl (3.51 Å) bonds per nm², for the two new faces together.", "The slab is bare and stoichiometric. A learned potential (PET-OMat) chose its cut and starting positions, from which r²SCAN relaxed it. A reconstruction may have been missed, and no other thickness was tried.", "The values leave out spin–orbit coupling."], "values": {"surface_energy_J_per_m2": 1.0, "work_function_eV": 3.78, "tensile_surface_stress_averaged_over_directions_N_per_m": 0.5, "outer_atoms_move_out_from_slab_middle_A": {"Tl": 0.01}}, "structure": {"cell": {"a": 10.375, "b": 8.388, "c": 10.474}, "sites": [["Th", "4c", 0, 0.1216, 0.25], ["Th", "8e", 0.2924, 0, 0], ["Tl", "4c", 0, 0.5089, 0.25], ["Tl", "8f", 0, 0.1976, 0.5448], ["Tl", "8g", 0.2148, 0.7844, 0.25]], "relaxed_in": "r²SCAN", "starting_structure": "a calculated one from the Materials Project", "slab": {"atoms": 32, "thickness_A": 13.0, "surface_cell": {"a": 6.67, "b": 10.47, "gamma": 90.0}}}, "ground_state": {"method": "r²SCAN", "program": "dft", "energy_above_hull_meV_per_atom": 0, "magnetic_order": "none"}, "notes_on_the_results": {"notes": ["Another cut of this face gives 1.02 J/m², as the mean of its two sides.", "Another cut of this face gives 0.95 J/m²."]}, "run_times": {"this_property": ["The learned potential PET-OMat, first guess at the structure, which DFT may not use (16 atoms): 11 s on 4 vCPUs (AMD EPYC).", "The learned potential PET-OMat, screening and relaxations of candidate slabs, 3 runs (at most 112 atoms): from 49 s (1 face) to 5.7 min (13 faces) on 16 vCPUs, summing to 7.5 min.", "r²SCAN relaxation in a fixed cell, 6 runs (cell with vacuum): from 46 s (32 atoms, 18 k-points, 5 steps) to 3.1 min (32 atoms, 24 k-points, 11 steps) on 16 vCPUs, summing to 9.2 min.", "r²SCAN single point, 9 runs: from 38 s (16 atoms, 567 k-points) to 2.8 min (32 atoms, 54 k-points, cell with vacuum) on 16 vCPUs, summing to 14 min.", "Together these used 8.3 vCPU-hours.", "These runs were for 6 cuts of its faces together."]}}